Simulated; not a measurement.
{"series": "Ions by the loss of F from the pentafluoroethyl compounds C2F5X, in the gas", "what_changes": "the group X", "about": "These values are gathered from the members' own records, and the series may have further members that aren't given here. A pair of members is compared in the methods that have both. The methods disagree on it if two put it in opposite orders, each by more than any stated margin, and it's otherwise too close to tell if one is within that margin. Signs are counted likewise. A percentage is null where the mean size is within the margin. Agreement between methods doesn't show that they're right.", "quantities": [{"quantity": "the threshold at 0 K of dissociative attachment, with the electron on what is lost, in eV", "methods_and_checks": ["A threshold is the least energy that an electron has to bring for the parts at rest, with no barrier or resonance calculated, and a negative one means that the step gives out energy. Single points in PySCF, in a triple-zeta basis with diffuse functions (quadruple zeta for CCSD(T)), on ωB97X-D3(BJ) structures, with a shared spin–orbit shift and, unless the value is vertical, zero-point energy. A member may never have been made. Each ion has the lowest form that any start reached. Other isomers weren't searched for, and may lie lower. Thresholds of attachment aren't checked against measurements."], "members": [{"member": "e⁻ + C2HF5 → CF3CHF + F⁻", "ωB97M-V": 1.71, "PBE0-D3(BJ)": 1.66, "r²SCAN-D4": 1.58, "B2GP-PLYP-D3(BJ)": 1.58, "CCSD(T)": 1.7}, {"member": "e⁻ + C2HF5 → CHF2CF2 + F⁻", "ωB97M-V": 2.07, "PBE0-D3(BJ)": 1.99, "r²SCAN-D4": 1.94, "B2GP-PLYP-D3(BJ)": 1.91, "CCSD(T)": 2.06}, {"member": "e⁻ + C2F6 → C2F5 + F⁻", "ωB97M-V": 2.04, "PBE0-D3(BJ)": 1.96, "r²SCAN-D4": 1.92, "B2GP-PLYP-D3(BJ)": 1.88, "CCSD(T)": 2.03}, {"member": "e⁻ + C2F5Cl → CF2ClCF2 + F⁻", "ωB97M-V": 1.99, "PBE0-D3(BJ)": 1.9, "r²SCAN-D4": 1.84, "B2GP-PLYP-D3(BJ)": 1.83, "CCSD(T)": 1.98}, {"member": "e⁻ + C2F5Cl → CF3CFCl + F⁻", "ωB97M-V": 1.65, "PBE0-D3(BJ)": 1.56, "r²SCAN-D4": 1.52, "B2GP-PLYP-D3(BJ)": 1.49, "CCSD(T)": 1.63}, {"member": "e⁻ + C2F5Br → CF2BrCF2 + F⁻", "ωB97M-V": 1.96, "PBE0-D3(BJ)": 1.86, "r²SCAN-D4": 1.8, "B2GP-PLYP-D3(BJ)": 1.79, "CCSD(T)": 1.94}, {"member": "e⁻ + C2F5Br → CF3CFBr + F⁻", "ωB97M-V": 1.63, "PBE0-D3(BJ)": 1.55, "r²SCAN-D4": 1.52, "B2GP-PLYP-D3(BJ)": 1.47, "CCSD(T)": 1.6}, {"member": "e⁻ + C2F5I → CF2ICF2 + F⁻", "ωB97M-V": 1.93, "PBE0-D3(BJ)": 1.82, "r²SCAN-D4": 1.76, "B2GP-PLYP-D3(BJ)": 1.76, "CCSD(T)": 1.91}, {"member": "e⁻ + C2F5I → CF3CFI + F⁻", "ωB97M-V": 1.56, "PBE0-D3(BJ)": 1.48, "r²SCAN-D4": 1.45, "B2GP-PLYP-D3(BJ)": 1.4, "CCSD(T)": 1.51}, {"member": "e⁻ + C2F5CN → CF2CF2CN + F⁻", "ωB97M-V": 2.01, "PBE0-D3(BJ)": 1.92, "r²SCAN-D4": 1.88, "B2GP-PLYP-D3(BJ)": 1.85, "CCSD(T)": 2.0}, {"member": "e⁻ + C2F5CN → CF3CFCN + F⁻", "ωB97M-V": 1.2, "PBE0-D3(BJ)": 1.08, "r²SCAN-D4": 1.01, "B2GP-PLYP-D3(BJ)": 1.13, "CCSD(T)": 1.24}], "agreement": {"margin": 0.05, "all methods": {"on_each_member's_sign": {"agree": 11, "disagree": 0}, "on_each_pair's_order": {"agree": 47, "disagree": 0, "too_close_to_tell": 8}}, "PBE0-D3(BJ) against ωB97M-V": {"on_each_member's_sign": {"agree": 11, "disagree": 0}, "on_each_pair's_order": {"agree": 47, "disagree": 0, "too_close_to_tell": 8}, "mean_difference": -0.0882, "mean_absolute_difference_as_percent_of_the_mean_size": 4.9, "mean_absolute_difference_in_changes_between_members_as_percent_of_their_mean_size": 6.7}, "r²SCAN-D4 against ωB97M-V": {"on_each_member's_sign": {"agree": 11, "disagree": 0}, "on_each_pair's_order": {"agree": 47, "disagree": 0, "too_close_to_tell": 8}, "mean_difference": -0.139, "mean_absolute_difference_as_percent_of_the_mean_size": 7.7, "mean_absolute_difference_in_changes_between_members_as_percent_of_their_mean_size": 9.6}, "B2GP-PLYP-D3(BJ) against ωB97M-V": {"on_each_member's_sign": {"agree": 11, "disagree": 0}, "on_each_pair's_order": {"agree": 47, "disagree": 0, "too_close_to_tell": 8}, "mean_difference": -0.151, "mean_absolute_difference_as_percent_of_the_mean_size": 8.4, "mean_absolute_difference_in_changes_between_members_as_percent_of_their_mean_size": 7.9}, "CCSD(T) against ωB97M-V": {"on_each_member's_sign": {"agree": 11, "disagree": 0}, "on_each_pair's_order": {"agree": 47, "disagree": 0, "too_close_to_tell": 8}, "mean_difference": -0.0136, "mean_absolute_difference_as_percent_of_the_mean_size": 1.2, "mean_absolute_difference_in_changes_between_members_as_percent_of_their_mean_size": 7.1}}}, {"quantity": "the threshold at 0 K of dissociative ionisation, in eV", "methods_and_checks": ["A threshold is the least energy that an electron has to bring for the parts at rest, with no barrier or resonance calculated, and a negative one means that the step gives out energy. Single points in PySCF, in a triple-zeta basis with diffuse functions (quadruple zeta for CCSD(T)), on ωB97X-D3(BJ) structures, with a shared spin–orbit shift and, unless the value is vertical, zero-point energy. A member may never have been made. Each ion has the lowest form that any start reached. Other isomers weren't searched for, and may lie lower. The check that follows covers only the members that are marked as within it. On 16 measured thresholds of dissociative ionisation (of halomethanes, three hydrides and three carbonyls), ωB97M-V is off by a mean of 0.25 eV (2.1%), which passes the limit of 3% that was set beforehand, as do its trends."], "members": [{"member": "e⁻ + C2HF5 → CF3CHF⁺ + F + 2 e⁻", "note": "It's within the check.", "ωB97M-V": 14.59, "PBE0-D3(BJ)": 14.58, "r²SCAN-D4": 14.61, "B2GP-PLYP-D3(BJ)": 14.58, "CCSD(T)": 14.66}, {"member": "e⁻ + C2HF5 → CHF2CF2⁺ + F + 2 e⁻", "note": "It's within the check.", "ωB97M-V": 14.19, "PBE0-D3(BJ)": 14.16, "r²SCAN-D4": 14.2, "B2GP-PLYP-D3(BJ)": 14.19, "CCSD(T)": 14.3}, {"member": "e⁻ + C2F6 → C2F5⁺ + F + 2 e⁻", "note": "It's within the check.", "ωB97M-V": 14.52, "PBE0-D3(BJ)": 14.48, "r²SCAN-D4": 14.51, "B2GP-PLYP-D3(BJ)": 14.52, "CCSD(T)": 14.63}, {"member": "e⁻ + C2F5Cl → CF2ClCF2⁺ + F + 2 e⁻", "note": "It's within the check.", "ωB97M-V": 14.17, "PBE0-D3(BJ)": 14.07, "r²SCAN-D4": 14.08, "B2GP-PLYP-D3(BJ)": 14.15, "CCSD(T)": 14.29}, {"member": "e⁻ + C2F5Cl → CF3CFCl⁺ + F + 2 e⁻", "note": "It's within the check.", "ωB97M-V": 13.85, "PBE0-D3(BJ)": 13.78, "r²SCAN-D4": 13.8, "B2GP-PLYP-D3(BJ)": 13.8, "CCSD(T)": 13.93}, {"member": "e⁻ + C2F5Br → CF2BrCF2⁺ + F + 2 e⁻", "note": "It's within the check.", "ωB97M-V": 13.99, "PBE0-D3(BJ)": 13.84, "r²SCAN-D4": 13.84, "B2GP-PLYP-D3(BJ)": 13.95, "CCSD(T)": 14.1}, {"member": "e⁻ + C2F5Br → CF3CFBr⁺ + F + 2 e⁻", "note": "It's within the check.", "ωB97M-V": 13.73, "PBE0-D3(BJ)": 13.63, "r²SCAN-D4": 13.65, "B2GP-PLYP-D3(BJ)": 13.64, "CCSD(T)": 13.76}, {"member": "e⁻ + C2F5I → CF2ICF2⁺ + F + 2 e⁻", "note": "It's within the check.", "ωB97M-V": 13.72, "PBE0-D3(BJ)": 13.5, "r²SCAN-D4": 13.5, "B2GP-PLYP-D3(BJ)": 13.64, "CCSD(T)": 13.8}, {"member": "e⁻ + C2F5I → CF3CFI⁺ + F + 2 e⁻", "note": "It's within the check.", "ωB97M-V": 13.47, "PBE0-D3(BJ)": 13.34, "r²SCAN-D4": 13.34, "B2GP-PLYP-D3(BJ)": 13.32, "CCSD(T)": 13.41}, {"member": "e⁻ + C2F5CN → CF2CF2CN⁺ + F + 2 e⁻", "note": "It's within the check.", "ωB97M-V": 14.66, "PBE0-D3(BJ)": 14.6, "r²SCAN-D4": 14.63, "B2GP-PLYP-D3(BJ)": 14.64, "CCSD(T)": 14.76}, {"member": "e⁻ + C2F5CN → CF3CFCN⁺ + F + 2 e⁻", "note": "It's within the check.", "ωB97M-V": 14.74, "PBE0-D3(BJ)": 14.63, "r²SCAN-D4": 14.58, "B2GP-PLYP-D3(BJ)": 14.67, "CCSD(T)": 14.82}], "agreement": {"margin": 0.05, "all methods": {"on_each_member's_sign": {"agree": 11, "disagree": 0}, "on_each_pair's_order": {"agree": 48, "disagree": 0, "too_close_to_tell": 7}}, "PBE0-D3(BJ) against ωB97M-V": {"on_each_member's_sign": {"agree": 11, "disagree": 0}, "on_each_pair's_order": {"agree": 50, "disagree": 0, "too_close_to_tell": 5}, "mean_difference": -0.0927, "mean_absolute_difference_as_percent_of_the_mean_size": 0.7, "mean_absolute_difference_in_changes_between_members_as_percent_of_their_mean_size": 13.6}, "r²SCAN-D4 against ωB97M-V": {"on_each_member's_sign": {"agree": 11, "disagree": 0}, "on_each_pair's_order": {"agree": 49, "disagree": 0, "too_close_to_tell": 6}, "mean_difference": -0.0809, "mean_absolute_difference_as_percent_of_the_mean_size": 0.6, "mean_absolute_difference_in_changes_between_members_as_percent_of_their_mean_size": 17.8}, "B2GP-PLYP-D3(BJ) against ωB97M-V": {"on_each_member's_sign": {"agree": 11, "disagree": 0}, "on_each_pair's_order": {"agree": 52, "disagree": 0, "too_close_to_tell": 3}, "mean_difference": -0.0482, "mean_absolute_difference_as_percent_of_the_mean_size": 0.3, "mean_absolute_difference_in_changes_between_members_as_percent_of_their_mean_size": 10.2}, "CCSD(T) against ωB97M-V": {"on_each_member's_sign": {"agree": 11, "disagree": 0}, "on_each_pair's_order": {"agree": 52, "disagree": 0, "too_close_to_tell": 3}, "mean_difference": 0.0755, "mean_absolute_difference_as_percent_of_the_mean_size": 0.6, "mean_absolute_difference_in_changes_between_members_as_percent_of_their_mean_size": 10.0}}}, {"quantity": "the threshold at 0 K of dissociative attachment, with the electron on what remains, in eV", "methods_and_checks": ["A threshold is the least energy that an electron has to bring for the parts at rest, with no barrier or resonance calculated, and a negative one means that the step gives out energy. Single points in PySCF, in a triple-zeta basis with diffuse functions (quadruple zeta for CCSD(T)), on ωB97X-D3(BJ) structures, with a shared spin–orbit shift and, unless the value is vertical, zero-point energy. A member may never have been made. Each ion has the lowest form that any start reached. Other isomers weren't searched for, and may lie lower. Thresholds of attachment aren't checked against measurements."], "members": [{"member": "e⁻ + C2HF5 → CF3CHF⁻ + F", "ωB97M-V": 3.53, "PBE0-D3(BJ)": 3.6, "r²SCAN-D4": 3.58, "B2GP-PLYP-D3(BJ)": 3.53, "CCSD(T)": 3.56}, {"member": "e⁻ + C2HF5 → CHF2CF2⁻ + F", "ωB97M-V": 3.74, "PBE0-D3(BJ)": 3.85, "r²SCAN-D4": 3.85, "B2GP-PLYP-D3(BJ)": 3.74, "CCSD(T)": 3.76}, {"member": "e⁻ + C2F6 → C2F5⁻ + F", "ωB97M-V": 3.44, "PBE0-D3(BJ)": 3.56, "r²SCAN-D4": 3.57, "B2GP-PLYP-D3(BJ)": 3.44, "CCSD(T)": 3.46}, {"member": "e⁻ + C2F5Cl → CF2ClCF2⁻ (as loosely held pieces) + F", "note": "CF2ClCF2⁻ has 1 stretched or broken C–Cl bond (3.24 Å). Without the long bond, its pieces are C2F4 (Hirshfeld charge -0.16) and Cl (Hirshfeld charge -0.84). So this value isn't comparable with an intact ion's.", "ωB97M-V": 2.85, "PBE0-D3(BJ)": 2.84, "r²SCAN-D4": 2.93, "B2GP-PLYP-D3(BJ)": 2.75, "CCSD(T)": 2.85}, {"member": "e⁻ + C2F5Cl → CF3CFCl⁻ + F", "ωB97M-V": 2.89, "PBE0-D3(BJ)": 2.95, "r²SCAN-D4": 2.97, "B2GP-PLYP-D3(BJ)": 2.86, "CCSD(T)": 2.88}, {"member": "e⁻ + C2F5Br → CF2BrCF2⁻ (as loosely held pieces) + F", "note": "CF2BrCF2⁻ has 1 stretched or broken C–Br bond (3.42 Å). Without the long bond, its pieces are C2F4 (Hirshfeld charge -0.15) and Br (Hirshfeld charge -0.85). So this value isn't comparable with an intact ion's.", "ωB97M-V": 2.46, "PBE0-D3(BJ)": 2.44, "r²SCAN-D4": 2.55, "B2GP-PLYP-D3(BJ)": 2.38, "CCSD(T)": 2.44}, {"member": "e⁻ + C2F5Br → CF3CFBr⁻ + F", "ωB97M-V": 2.76, "PBE0-D3(BJ)": 2.8, "r²SCAN-D4": 2.81, "B2GP-PLYP-D3(BJ)": 2.72, "CCSD(T)": 2.72}, {"member": "e⁻ + C2F5I → CF2ICF2⁻ (as loosely held pieces) + F", "note": "CF2ICF2⁻ has 1 stretched or broken C–I bond (3.68 Å). Without the long bond, its pieces are C2F4 (Hirshfeld charge -0.13) and I (Hirshfeld charge -0.87). So this value isn't comparable with an intact ion's.", "ωB97M-V": 2.1, "PBE0-D3(BJ)": 2.08, "r²SCAN-D4": 2.2, "B2GP-PLYP-D3(BJ)": 2.06, "CCSD(T)": 2.11}, {"member": "e⁻ + C2F5I → CF3CFI⁻ + F", "ωB97M-V": 2.63, "PBE0-D3(BJ)": 2.65, "r²SCAN-D4": 2.65, "B2GP-PLYP-D3(BJ)": 2.58, "CCSD(T)": 2.58}, {"member": "e⁻ + C2F5CN → CF2CF2CN⁻ + F", "ωB97M-V": 2.97, "PBE0-D3(BJ)": 3.04, "r²SCAN-D4": 3.02, "B2GP-PLYP-D3(BJ)": 2.96, "CCSD(T)": 2.99}, {"member": "e⁻ + C2F5CN → CF3CFCN⁻ + F", "ωB97M-V": 1.87, "PBE0-D3(BJ)": 1.8, "r²SCAN-D4": 1.81, "B2GP-PLYP-D3(BJ)": 1.82, "CCSD(T)": 1.95}], "agreement": {"margin": 0.05, "all methods": {"on_each_member's_sign": {"agree": 11, "disagree": 0}, "on_each_pair's_order": {"agree": 51, "disagree": 0, "too_close_to_tell": 4}}, "PBE0-D3(BJ) against ωB97M-V": {"on_each_member's_sign": {"agree": 11, "disagree": 0}, "on_each_pair's_order": {"agree": 52, "disagree": 0, "too_close_to_tell": 3}, "mean_difference": 0.0336, "mean_absolute_difference_as_percent_of_the_mean_size": 2.0, "mean_absolute_difference_in_changes_between_members_as_percent_of_their_mean_size": 10.3}, "r²SCAN-D4 against ωB97M-V": {"on_each_member's_sign": {"agree": 11, "disagree": 0}, "on_each_pair's_order": {"agree": 52, "disagree": 0, "too_close_to_tell": 3}, "mean_difference": 0.0636, "mean_absolute_difference_as_percent_of_the_mean_size": 2.6, "mean_absolute_difference_in_changes_between_members_as_percent_of_their_mean_size": 8.3}, "B2GP-PLYP-D3(BJ) against ωB97M-V": {"on_each_member's_sign": {"agree": 11, "disagree": 0}, "on_each_pair's_order": {"agree": 53, "disagree": 0, "too_close_to_tell": 2}, "mean_difference": -0.0364, "mean_absolute_difference_as_percent_of_the_mean_size": 1.3, "mean_absolute_difference_in_changes_between_members_as_percent_of_their_mean_size": 5.6}, "CCSD(T) against ωB97M-V": {"on_each_member's_sign": {"agree": 11, "disagree": 0}, "on_each_pair's_order": {"agree": 54, "disagree": 0, "too_close_to_tell": 1}, "mean_difference": 0.00545, "mean_absolute_difference_as_percent_of_the_mean_size": 1.0, "mean_absolute_difference_in_changes_between_members_as_percent_of_their_mean_size": 6.0}}}]}